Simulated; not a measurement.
{"formula": "Na3IBr6", "space_group": "P2_1/c", "property": "electric field gradients and quadrupole couplings", "method": {"name": "r²SCAN+rVV10", "program": "dft", "known_error": "In our tests on 74 crystals, 83 quadrupole couplings of various elements lay typically 10% from the measured ones, and within 25% four times in five, though small ones can be far off."}, "notes": ["The gradients are for atoms at rest. Vzz is the tensor's principal value of largest size. A coupling is the size of eQVzz/h, for the isotope's tabulated quadrupole moment Q (Stone, IAEA, INDC(NDS)-0833, 2021). A site's number counts its element's sites in the structure's order.", "Spin–orbit coupling is left out, which can move the gradients at and beside I. In our tests it moved some heavy elements' by next to nothing, and Bi's in Bi₂Se₃ by over half.", "The remaining notes are on the crystal's structure and ground state.", "The gap of a halide in r²SCAN+rVV10 is typically 25 to 35% too narrow, by our tests.", "With spin–orbit coupling a gap in r²SCAN+rVV10 is usually too narrow, so it needn't be nearer the real one than the gap without."], "caution": "The crystal's structure or ground state is in some doubt; see the notes after the results.", "values": {"sites": {"Na1": {"Vzz_1e21_V_per_m2": 0.91, "asymmetry": 0.49, "isotope": "23Na", "quadrupole_coupling_size_MHz": 2.3, "highest_NQR_line_MHz": 1.19}, "Na2": {"Vzz_1e21_V_per_m2": 0.63, "asymmetry": 0.74, "isotope": "23Na", "quadrupole_coupling_size_MHz": 1.58, "highest_NQR_line_MHz": 0.86}, "I": {"Vzz_1e21_V_per_m2": -156, "asymmetry": 0.1, "isotope": "127I", "quadrupole_coupling_size_MHz": 2594, "highest_NQR_line_MHz": 777}, "Br1": {"Vzz_1e21_V_per_m2": -5.13, "asymmetry": 0.44, "Vzz_axis": "at 89° to its shortest bond (to Na)", "isotope": "79Br", "quadrupole_coupling_size_MHz": 38.3, "highest_NQR_line_MHz": 19.8}, "Br2": {"Vzz_1e21_V_per_m2": 47.3, "asymmetry": 0.13, "Vzz_axis": "towards a neighbouring I", "isotope": "79Br", "quadrupole_coupling_size_MHz": 353, "highest_NQR_line_MHz": 177}, "Br3": {"Vzz_1e21_V_per_m2": 49.7, "asymmetry": 0.13, "Vzz_axis": "towards a neighbouring I", "isotope": "79Br", "quadrupole_coupling_size_MHz": 371, "highest_NQR_line_MHz": 186}}}, "structure": {"cell": {"a": 5.363, "b": 7.997, "c": 15.064, "beta": 109.75}, "sites": [["Na", "2a", 0, 0, 0], ["Na", "4e", 0.3267, 0.1524, 0.7446], ["I", "2d", 0.5, 0, 0.5], ["Br", "4e", 0.1072, 0.0003, 0.2112], ["Br", "4e", 0.2429, 0.66, 0.1022], ["Br", "4e", 0.4659, 0.2057, 0.0809]], "relaxed_in": "r²SCAN+rVV10", "starting_structure": "a calculated one from the Alexandria database"}, "ground_state": {"method": "r²SCAN+rVV10", "program": "dft", "energy_above_hull_meV_per_atom": 71, "magnetic_order": "none"}, "notes_on_the_results": {"notes": ["By Löwdin's projections, Br1's p orbital along the axis of Vzz holds 1.94 electrons, and the two across it 1.89 each on average; Br2's p orbital along the axis of Vzz holds 1.49 electrons, and the two across it 1.95 each on average; Br3's p orbital along the axis of Vzz holds 1.49 electrons, and the two across it 1.95 each on average. These counts move charge from anions to cations, so they compare only between sites with like neighbours, and to about 0.03 electron. In our tests such counts followed large changes of a gradient, but not always those of about 10%.", "The remaining notes are on the crystal's structure and ground state.", "The crystal's relaxation moved far from the starting structure."]}, "run_times": {"this_property": ["r²SCAN+rVV10 single point with electric field gradients (20 atoms, 72 k-points): 15 s on 16 vCPUs (Intel Xeon).", "r²SCAN+rVV10 single point (20 atoms, 72 k-points): 28 s on 16 vCPUs (Intel Xeon).", "Together these used 11 vCPU-minutes."]}}